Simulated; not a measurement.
{"formula": "Zr8C2O", "space_group": "C2/m", "property": "Bader charges", "method": {"name": "r²SCAN, with Bader's analysis of the density", "program": "our DFT code", "known_error": "In our tests on over 100 crystals, our DFT code's and VASP's mean charges of an element differed by 0.01 e in the median, and by about 0.3 e at most, in perchlorates, where our DFT code's match a calculation with all the electrons."}, "notes": ["Sites are numbered by element in the order of the structure's list, and are given only where an element's atoms differ by 0.05 e or more.", "A Bader charge is not an oxidation state: in a salt it's usually smaller, and in an alloy it also counts how the atoms share the space.", "Our own script averages the atoms' charges, and gives any maximum of the density on a bond between two like atoms of a non-metal or metalloid to those atoms.", "Electrons between the atoms, as in an electride, count as an atom's unless the density has a maximum there."], "structure": {"cell": {"a": 10.444, "b": 7.742, "c": 4.939, "beta": 90.83}, "sites": [["Zr", "4i", 0.1753, 0, 0.7391], ["Zr", "4i", 0.3918, 0, 0.2471], ["Zr", "8j", 0.1038, 0.2113, 0.2408], ["C", "4i", 0.3864, 0, 0.7444], ["O", "2a", 0, 0, 0]], "relaxed_in": "r²SCAN", "starting_structure": "a calculated one from the Alexandria database"}, "values": {"mean_charges_e": {"Zr": 0.75, "C": -2.26, "O": -1.51}, "charges_of_unlike_sites_e": {"Zr1": 0.47, "Zr2": 1.38, "Zr3": 0.58}, "mean_basin_volumes_Å3": {"Zr": 19.8, "C": 15.2, "O": 10.5}}, "ground_state": {"method": "r²SCAN", "program": "our DFT code", "energy_above_hull_meV_per_atom": 62, "magnetic_order": "none"}, "run_times": {"this_property": ["Our DFT code, r²SCAN single point with Bader charges (11 atoms, 480 k-points): 20 s on 16 vCPUs (AMD EPYC)."]}}